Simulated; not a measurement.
{"formula": "Ti2Ta3Mo4", "space_group": "P-3m1", "property": "orbital make-up of the electronic states", "method": {"name": "r²SCAN, with Löwdin's projections of the states", "program": "our DFT code", "known_error": "In our tests on 61 crystals, our DFT code and VASP agreed within 0.05 eV on a centre and 1 point on a share nine times in ten, but another choice of orbitals often changes a share by 10 to 60% of itself, and typically moves a centre by 0.1 eV, or by 0.3 for an early metal's d and 0.7 for a metal's p."}, "notes": ["Our DFT code projects the states on free atoms' orbitals, made orthogonal by Löwdin's method, and our own script averages over energy, so counts and shares are approximate.", "A shell's centre is the mean energy of the middle 80% of its filled states, over all its element's atoms, and its marks are the means around their 10% and 90% points. Its count includes its share of the bonds, so a formally empty shell has one too.", "Energies are from the Fermi level, and states are counted down to −17 eV. A shell may have gaps between its marks, so its centre is a mean and needn't be a level. Weight in a distant band can pull a mark far out, and the centre too.", "Densities of states are of both spins, and are converged to about 5%, except beside narrow peaks and in dips. Those at the Fermi level are averaged over about 0.1 eV, so beside a steep edge they take in its tail.", "The rest of the states lies in shells that aren't named, such as most elements' outer s, or in no orbital, as between the atoms. Most metals' empty p shells aren't projected on, so their neighbours' counts and shares take in part of that weight.", "These states are calculated without spin–orbit coupling, which would split Ta 5d."], "values": {"filled_shells": {"Ti 3d": {"electrons_per_atom": 2.8, "centre_eV": -1.46, "lower_mark_eV": -3.4, "upper_mark_eV": -0.2}, "Ta 5d": {"electrons_per_atom": 4.0, "centre_eV": -1.95, "lower_mark_eV": -3.7, "upper_mark_eV": -0.4}, "Mo 4d": {"electrons_per_atom": 5.4, "centre_eV": -1.89, "lower_mark_eV": -3.6, "upper_mark_eV": -0.5}}, "states_at_the_fermi_level_per_eV_per_atom": 1.04, "mean_states_per_eV_per_atom_in_ranges_from_the_fermi_level": {"−1.5 to 0 eV": 1.34, "−0.3 to 0 eV": 1.15, "0 to 0.3 eV": 0.94, "0 to 1.5 eV": 0.52}, "shares_at_the_fermi_level_percent": {"Mo 4d": 37, "Ta 5d": 24, "Ti 3d": 24, "the rest": 16}, "states_at_the_fermi_level_per_eV_per_atom_of_its_element": {"Ti 3d": 1.1, "Ta 5d": 0.76, "Mo 4d": 0.86}}, "structure": {"cell": {"a": 4.568, "c": 8.208}, "sites": [["Ti", "2d", "1/3", "2/3", 0.2161], ["Ta", "1a", 0, 0, 0], ["Ta", "2d", "1/3", "2/3", 0.5702], ["Mo", "2c", 0, 0, 0.3392], ["Mo", "2d", "1/3", "2/3", 0.891]], "relaxed_in": "r²SCAN", "starting_structure": "a calculated one from the Alexandria database"}, "ground_state": {"method": "r²SCAN", "program": "our DFT code", "energy_above_hull_meV_per_atom": 46, "magnetic_order": "none"}, "notes_on_the_results": {"notes": ["Within 1.5 eV of the Fermi level the density of states, per eV and atom and averaged over about 0.1 eV, is highest (1.80) at −0.60 eV. It stays above half of that from −2.12 to +0.23 eV, which reaches beyond those 1.5 eV. Within 1.5 eV of the Fermi level it is lowest (0.31) at +1.00 eV."]}, "run_times": {"this_property": ["Our DFT code, r²SCAN single point with density of states (9 atoms, 405 k-points, 2,312-point k-mesh for the density of states): 14 s on 16 vCPUs (AMD EPYC)."]}}